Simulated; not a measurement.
{"formula": "MnSO4·4H2O", "space_group": "P2_1/c", "property": "Bader charges", "method": {"name": "r²SCAN+U+rVV10 (U = 1.7 eV on Mn), with Bader's analysis of the density", "program": "our DFT code", "known_error": "In our tests on over 100 crystals, our DFT code's and VASP's mean charges of an element differed by 0.01 e in the median, and by about 0.3 e at most, in perchlorates, where our DFT code's match a calculation with all the electrons."}, "notes": ["Sites are numbered by element in the order of the structure's list, and are given only where an element's atoms differ by 0.05 e or more.", "A Bader charge is not an oxidation state: in a salt it's usually smaller, and in an alloy it also counts how the atoms share the space.", "Our own script averages the atoms' charges, and gives any maximum of the density on a bond between two like atoms of a non-metal or metalloid to those atoms.", "The remaining notes are on the crystal's structure and ground state.", "In our tests on oxides of divalent Mn or Ni, the gap in r²SCAN with a U was mostly too narrow, by up to 1.8 eV.", "r²SCAN+U+rVV10 can choose the wrong magnetic order, or give one to a crystal that really has none."], "caution": "The crystal's structure or ground state is in some doubt; see the notes after the results.", "values": {"mean_charges_e": {"Mn": 1.63, "H": 0.64, "S": 4.07, "O": -1.35}, "charges_of_unlike_sites_e": {"O1": -1.27, "O2": -1.28, "O3": -1.43, "O4": -1.43, "O5": -1.42, "O6": -1.42, "O7": -1.25, "O8": -1.28}, "mean_basin_volumes_Å3": {"Mn": 10.1, "H": 1.8, "S": 3.5, "O": 16.3}}, "structure": {"cell": {"a": 5.823, "b": 13.711, "c": 9.819, "beta": 125.92}, "sites": [["Mn", "4e", 0.1517, 0.103, 0.2161], ["H", "4e", -0.0429, 0.235, 0.7845], ["H", "4e", 0.0979, 0.0872, 0.4792], ["H", "4e", 0.1311, 0.1902, 0.7235], ["H", "4e", 0.1346, 0.5197, 0.1674], ["H", "4e", 0.4202, 0.1034, 0.0499], ["H", "4e", 0.3577, 0.597, 0.9399], ["H", "4e", 0.33, 0.6833, 0.0348], ["H", "4e", 0.4791, 0.1976, 0.1549], ["S", "4e", 0.3833, 0.6094, 0.6779], ["O", "4e", 0.0171, 0.5774, 0.1422], ["O", "4e", 0.0241, 0.2479, 0.7156], ["O", "4e", 0.2464, 0.5523, 0.7411], ["O", "4e", 0.2788, 0.5743, 0.5079], ["O", "4e", 0.3187, 0.7136, 0.675], ["O", "4e", 0.3039, 0.0943, 0.7077], ["O", "4e", 0.3342, 0.1488, 0.0835], ["O", "4e", 0.4285, 0.6224, 0.0512]], "relaxed_in": "r²SCAN+U+rVV10 (U = 1.7 eV on Mn)", "starting_structure": "a measured one from the Crystallography Open Database"}, "ground_state": {"method": "r²SCAN+U+rVV10", "program": "our DFT code", "energy_above_hull_meV_per_atom": 1, "magnetic_order": "antiferromagnetic", "kind_of_order_is_decided_in_this_method": false}, "notes_on_the_results": {"notes": ["The remaining notes are on the crystal's structure and ground state.", "The magnetic order is undecided, since the lowest states are too close to rank with confidence.", "The gap depends on the order: in r²SCAN+U+rVV10 and on the same k-points, another state, with a net moment of 2.5 μB per formula unit, has a gap that is 0.09 eV narrower."]}, "run_times": {"this_property": ["Our DFT code, r²SCAN+U+rVV10 single point with Bader charges (72 atoms, 60 k-points, spin-polarised): 4.0 min on 16 vCPUs (Intel Xeon)."]}}